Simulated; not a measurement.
{"formula": "ZnNi4O5", "space_group": "Immm", "property": "surface energy and band edges", "of": {"face": "(0 1 0)", "termination": "ZnNi4O5, with ZnNi4O5 at 2.10 Å beneath it as cut"}, "method": {"name": "r²SCAN+U (U = 2.4 eV on Ni) on a slab, with HSE06 for the band edges that are marked so", "program": "dft", "known_error": "Magnets with a gap are untested, and on ten faces of other crystals ionisation energies were on average 0.8 eV too low in r²SCAN and 0.4 eV off in HSE06, and up to 1.7 and 1.1 too low. No slab in those tests had a U."}, "notes": ["The slab was started in the crystal's magnetic order, and no other was tried at the face.", "The band edges are the crystal's own, and leave out the face's states in the gap.", "The moments are sizes, for each element's outermost atoms, however deep those lie. Each is within a sphere whose radius is about 0.4 of its atom's shortest bond, so a change in that bond at the face changes the value by that alone.", "The cut breaks 18.1 Ni–O (2.10 Å) and 4.5 Zn–O (2.10 Å) bonds per nm², for the two new faces together.", "With a U, the d or f electrons at a face may have several states, and no other was sought.", "The slab is bare and stoichiometric. A learned potential (PET-OMat) chose its cut and starting positions, from which r²SCAN+U relaxed it, with its middle held. A reconstruction may have been missed.", "The remaining notes are on the crystal's structure and ground state.", "In our tests on oxides of divalent Mn or Ni, the gap in r²SCAN with a U was mostly too narrow, by up to 1.8 eV.", "r²SCAN+U can choose the wrong magnetic order, or give one to a crystal that really has none."], "values": {"surface_energy_J_per_m2": 1.08, "ionisation_energy_eV": 5.06, "electron_affinity_eV": 2.25, "ionisation_energy_hse06_eV": 5.62, "electron_affinity_hse06_eV": 1.76, "gap_at_face_eV": 2.5, "empty_surface_states_below_conduction_bottom_eV": 0.31, "tensile_surface_stress_averaged_over_directions_N_per_m": 3.7, "outer_atoms_move_out_from_slab_middle_A": {"O": -0.01, "Ni": -0.04, "Zn": -0.02}, "moment_within_spheres_of_topmost_atoms_μB": {"Ni": 1.65}, "their_moment_within_spheres_in_the_crystal_μB": {"Ni": 1.67}}, "structure": {"cell": {"a": 2.974, "b": 4.195, "c": 14.848}, "sites": [["Zn", "2a", 0, 0, 0], ["Ni", "4i", 0, 0, 0.2008], ["Ni", "4i", 0, 0, 0.3994], ["O", "2d", 0.5, 0, 0.5], ["O", "4j", 0.5, 0, 0.102], ["O", "4j", 0.5, 0, 0.3003]], "relaxed_in": "r²SCAN+U (U = 2.4 eV on Ni)", "starting_structure": "a calculated one from the Materials Project", "slab": {"atoms": 160, "thickness_A": 16.8, "surface_cell": {"a": 2.97, "b": 29.7, "gamma": 90.0}}}, "ground_state": {"method": "r²SCAN+U", "program": "dft", "energy_above_hull_meV_per_atom": 24, "magnetic_order": "antiferromagnetic"}, "run_times": {"this_property": ["The learned potential PET-OMat, first guess at the structure, which DFT may not use (20 atoms): 10 s on 4 vCPUs (AMD EPYC).", "The learned potential PET-OMat, screening and relaxations of candidate slabs, 5 runs: from 11 s (at most 96 atoms) to 2.9 min (at most 96 atoms, 7 faces) on 16 vCPUs (AMD EPYC), summing to 7.1 min.", "r²SCAN+U relaxation in a fixed cell, 6 runs (spin-polarised, cell with vacuum): from 71 s (100 atoms, 4 k-points, 4 steps) to 8.0 min (160 atoms, 6 k-points, 4 steps) on 16 vCPUs, summing to 18 min.", "r²SCAN+U single point, 11 runs (spin-polarised): from 31 s (20 atoms, 84 k-points) to 4.8 min (120 atoms, 12 k-points, cell with vacuum) on 16 vCPUs (Intel Xeon), summing to 24 min.", "r²SCAN+U single point (20 atoms, 72 k-points, spin-polarised): 51 s on 4 vCPUs (Intel Xeon).", "r²SCAN+U single point with band energies, 3 runs (spin-polarised, cell with vacuum): from 4.7 min (160 atoms, 7 k-points, bands at 19 k-points) to 22 min (160 atoms, 6 k-points, bands at 17 k-points) on 16 vCPUs, summing to 38 min.", "r²SCAN+U single point with band energies (20 atoms, 60 k-points, bands at 1 k-point, spin-polarised): 51 s on 4 vCPUs (Intel Xeon).", "HSE06 single point with band energies (20 atoms, 60 k-points, bands at 2 k-points, spin-polarised): 2.1 min on 16 vCPUs (Intel Xeon).", "HSE06 single point, 3 runs (spin-polarised, cell with vacuum): from 9.5 min (100 atoms, 5 k-points) to 23 min (80 atoms, 6 k-points) on 16 vCPUs, summing to 53 min.", "Together these used 38 vCPU-hours.", "These runs were for 3 cuts of its faces together."]}}